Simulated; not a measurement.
{"formula": "Rb5Zr2F13", "space_group": "C2/m", "property": "electric field gradients and quadrupole couplings", "method": {"name": "r²SCAN", "program": "dft", "known_error": "In our tests on 74 crystals, 83 quadrupole couplings of various elements lay typically 10% from the measured ones, and within 25% four times in five, though small ones can be far off."}, "notes": ["The gradients are for atoms at rest. Vzz is the tensor's principal value of largest size. A coupling is the size of eQVzz/h, for the isotope's tabulated quadrupole moment Q (Stone, IAEA, INDC(NDS)-0833, 2021). A site's number counts its element's sites in the structure's order.", "The remaining notes are on the crystal's structure and ground state.", "The gap of a halide in r²SCAN is typically 25 to 35% too narrow, by our tests."], "caution": "Some of these results are doubtful; see the notes after them.", "structure": {"cell": {"a": 12.983, "b": 6.389, "c": 9.23, "beta": 97.83}, "sites": [["Rb", "2a", 0, 0, 0], ["Rb", "4i", 0.1529, 0, 0.4284], ["Rb", "4i", 0.2784, 0, 0.8403], ["Zr", "4i", 0.4271, 0, 0.2679], ["F", "2d", 0, 0.5, 0.5], ["F", "8j", 0.0465, 0.2922, 0.2559], ["F", "8j", 0.1309, 0.3053, 0.903], ["F", "8j", 0.1675, 0.2943, 0.6399]], "relaxed_in": "r²SCAN", "starting_structure": "a guess, made by putting other elements into another crystal's structure, and relaxing or resizing it with learned potentials"}, "values": {"sites": {"Rb1": {"Vzz_1e21_V_per_m2": 7.19, "asymmetry": 0.44, "Vzz_axis": "at 73° to its shortest bond (to F)", "isotope": "87Rb", "quadrupole_coupling_size_MHz": 23.2, "highest_NQR_line_MHz": 12.0}, "Rb2": {"Vzz_1e21_V_per_m2": -4.8, "asymmetry": 0.74, "Vzz_axis": "along b", "isotope": "87Rb", "quadrupole_coupling_size_MHz": 15.5, "highest_NQR_line_MHz": 8.42}, "Rb3": {"Vzz_1e21_V_per_m2": -2.14, "asymmetry": 0.63, "Vzz_axis": "at 45° to its shortest bond (to F)", "isotope": "87Rb", "quadrupole_coupling_size_MHz": 6.9, "highest_NQR_line_MHz": 3.67}, "Zr": {"Vzz_1e21_V_per_m2": 5.41, "asymmetry": 0.86, "isotope": "91Zr", "quadrupole_coupling_size_MHz": 23.0, "highest_NQR_line_MHz": 6.23}, "F1": {"Vzz_1e21_V_per_m2": 9.37, "asymmetry": 0.19}, "F2": {"Vzz_1e21_V_per_m2": 4.3, "asymmetry": 0.63}, "F3": {"Vzz_1e21_V_per_m2": 5.64, "asymmetry": 0.42}, "F4": {"Vzz_1e21_V_per_m2": 4.32, "asymmetry": 0.77}}}, "ground_state": {"method": "r²SCAN", "program": "dft", "energy_above_hull_meV_per_atom": 0, "magnetic_order": "none"}, "notes_on_the_results": {"notes": ["Where the asymmetry is near 1, Vzz's sign and axis say little."]}, "run_times": {"this_property": ["r²SCAN single point with electric field gradients (20 atoms, 108 k-points): 11 s on 16 vCPUs (Intel Xeon)."]}}